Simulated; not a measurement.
{"formula": "InRuF6", "space_group": "R-3", "property": "electric field gradients and quadrupole couplings", "method": {"name": "r²SCAN", "program": "dft", "known_error": "In our tests on 74 crystals, none a known magnet or with a U, 83 quadrupole couplings lay typically 10% from the measured ones, but small ones can be far off, and in four salts with nearly degenerate d orbitals Fe's Mössbauer splittings were mostly 1.6 to 3 times too large."}, "notes": ["The gradients are for atoms at rest. Vzz is the tensor's principal value of largest size. A coupling is the size of eQVzz/h, for the isotope's tabulated quadrupole moment Q (Stone, IAEA, INDC(NDS)-0833, 2021).", "Spin–orbit coupling is left out, which can move the gradients at and beside In. In our tests it moved some heavy elements' by next to nothing, and Bi's in Bi₂Se₃ by over half.", "The gradients are those of the magnetic state, whose order, uneven filling of the orbitals or slight distortion can give a site a gradient or an asymmetry that the structure's symmetry forbids. Where it makes a site's atoms differ, the largest is given. An NQR line leaves out the hyperfine field of that order, which would split it.", "The remaining notes are on the crystal's structure and ground state.", "r²SCAN can choose the wrong magnetic order, or give one to a crystal that really has none."], "caution": "The crystal's structure or ground state is in some doubt; see the notes after the results.", "structure": {"cell": {"a": 5.125, "c": 14.162}, "sites": [["In", "3a", 0, 0, 0], ["Ru", "3b", 0, 0, 0.5], ["F", "18f", 0.0106, 0.3561, 0.2488]], "relaxed_in": "r²SCAN", "starting_structure": "a calculated one from the Alexandria database"}, "values": {"sites": {"In": {"Vzz_1e21_V_per_m2": -1.08, "asymmetry": 0.0, "Vzz_axis": "along c", "isotope": "115In", "quadrupole_coupling_size_MHz": 20.1, "highest_NQR_line_MHz": 3.35}, "Ru": {"Vzz_1e21_V_per_m2": 20.6, "asymmetry": 0.0, "isotope": "101Ru", "quadrupole_coupling_size_MHz": 229, "highest_NQR_line_MHz": 68.6}, "F": {"Vzz_1e21_V_per_m2": 14.3, "asymmetry": 0.23}}}, "ground_state": {"method": "r²SCAN", "program": "dft", "energy_above_hull_meV_per_atom": 28, "magnetic_order": "ferromagnetic", "kind_of_order_is_decided_in_this_method": false}, "notes_on_the_results": {"notes": ["By Löwdin's projections, In's p orbital along the axis of Vzz holds 0.32 electrons, and the two across it 0.31 each on average. These counts move charge from anions to cations, so they compare only between sites with like neighbours, and to about 0.03 electron. In our tests an imbalance of under 0.2 electron followed the gradient poorly.", "The remaining notes are on the crystal's structure and ground state.", "The magnetic order is undecided, since the lowest states are too close to rank with confidence.", "Without a U, the gap in r²SCAN of a compound with moments on an open d shell can be several times too narrow.", "The ground state leaves out spin–orbit coupling, which is strong on Ru, and can change or remove the moments, and with them the order and any gap."]}, "run_times": {"this_property": ["r²SCAN single point with electric field gradients (8 atoms, 8×8×8 k-mesh, spin-polarised): 15 s on 16 vCPUs (AMD EPYC).", "r²SCAN single point (8 atoms, 8×8×8 k-mesh, spin-polarised): 12 s on 16 vCPUs (AMD EPYC).", "Together these used 7.2 vCPU-minutes."]}}